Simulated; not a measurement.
{"formula": "BaSrAgAu", "space_group": "Amm2", "property": "Mössbauer parameters", "of": {"nucleus": "197Au"}, "method": {"name": "r²SCAN", "program": "dft", "known_error": "Those of linear gold(I) were 11 to 38% too small, and those of square-planar gold(III) up to 1.9 mm/s off, most of all where the measured one is near zero."}, "notes": ["Spin–orbit coupling is left out, which can move the gradients at and beside Au. In our tests it moved some heavy elements' by next to nothing, and Bi's in Bi₂Se₃ by over half.", "The line was fitted to shifts from −1.47 to +2.45 mm/s, so one outside that range may be further off."], "structure": {"cell": {"a": 4.831, "b": 4.491, "c": 12.062}, "sites": [["Ba", "2a", 0, 0, 0], ["Sr", "2b", 0.5, 0, 0.2767], ["Ag", "2b", 0.5, 0, 0.5752], ["Au", "2a", 0, 0, 0.7159]], "relaxed_in": "r²SCAN", "starting_structure": "a calculated one from the Alexandria database"}, "values": {"sites": {"Au": {"isomer_shift_mm_per_s": null, "quadrupole_splitting_mm_per_s": -1.37, "Vzz_1e21_V_per_m2": -12.9, "asymmetry": 0.01, "Vzz_axis": "along a"}}}, "ground_state": {"method": "r²SCAN", "program": "dft", "energy_above_hull_meV_per_atom": 15, "magnetic_order": "none"}, "notes_on_the_results": {"notes": ["The parameters are for atoms at rest. Velocities are for the γ ray of 77.3 keV. The splitting has the sign of eQVzz, for the ground level's tabulated quadrupole moment Q of +547 mb (Stone, IAEA, INDC(NDS)-0833, 2021).", "At Au the isomer shift comes out as +6.43 mm/s.", "By Löwdin's projections in the DFT code, Au's d orbitals hold 9.72 electrons, and dxy + dx²−y² − (dxz + dyz)/2 − dz² is 0.00, with z along the axis of Vzz. These counts move charge from anions to cations, so they compare only between sites with like neighbours, and to about 0.03 electron. A positive imbalance makes Vzz more positive, but uneven p orbitals, which aren't counted, often outweigh it.", "The isomer shift is against a source in Pt, from the density at the nucleus by a straight line that is fitted to the measured shifts of 12 sites. It misses those by nearly a fifth of their range, so the shift isn't given as a value."]}, "run_times": {"this_property": ["r²SCAN single point with electric field gradients (4 atoms, 7,800 k-points): 71 s on 16 vCPUs (Intel Xeon).", "r²SCAN single point with electric field gradients on a coarser k-mesh as a check (4 atoms, 3,240 k-points): 1.7 min on 4 vCPUs (Intel Xeon).", "r²SCAN single point (4 atoms, 1,600 k-points): 57 s on 4 vCPUs (AMD EPYC).", "Together these used 30 vCPU-minutes."]}}